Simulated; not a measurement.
{"material": "Fm-3m ZrN(100) on Pm-3m Sc₃InN(100)", "family": "joints between two conductors", "design": {"substrate": "Sc3InN", "film": "ZrN", "fit": 1}, "method": "One abrupt interface between two stoichiometric slabs in vacuum, at 0 K, with the film strained to the substrate. Each crystal was relaxed beforehand in r²SCAN+rVV10 in VASP. The learned potential PET-MAD ranked its faces and endings, and with D3 chose the arrangement, and but for a ferromagnet set the film's thinning and inner displacements and each slab's far face, which DFT holds as they are. r²SCAN+rVV10 in our DFT code (PAW, 480 eV, dipole correction) relaxed up to 6 Å on each side of the interface, and the same atoms of each slab alone, for up to three pairs of endings. The values are those of the pair with the highest work of separation less what its two cuts cost in the potential.", "check_against_measurements": {"summary": "The works were compared with published values for 30 pairs. The 6 pairs of solid elements, whose values rest on estimated surface energies, were 0.27 J/m² off (root mean square), but the 24 of a metal on a carbide, nitride or boride, mostly measured as liquid drops and then raised by 28% (the median by which the solid metals' calculated surface energies exceed their liquids' measured surface tensions), were 1.3 J/m² too high on average, and their differences hardly beat predicting none (1.15 against 1.26 J/m²). The work functions of 41 faces, nearly all of elements, were 0.31 eV off, and 0.11 eV too low on average. Works between other compounds, and the distance, are unchecked. About a fifth of the library was added after this comparison: most of its magnets, ordered alloys and semimetals, every crystal of over 24 atoms, and those with Pr, Nd or a noble gas.", "properties": {"work of separation": {"bar": "missed, with an error in a change of 1.18 J/m², against a bar of 0.45 and 1.44 for predicting no change", "least_change_taken_as_resolved": "1.45 J/m²"}, "contact potential": {"bar": "missed, with an error in a change of 0.41 eV, against a bar of 0.30 and 0.82 for predicting no change", "least_change_taken_as_resolved": "0.45 eV"}}}, "known_limit": "Where a line on other endings gives only their values, their warnings weren't printed. Such an ending may have a field, charge in its bands, next to no gap or rearranged atoms, as about half of those in a test of junctions did.", "warnings": ["Nothing tests whether the two crystals would react, or whether this interface could be grown. Other faces, endings or oxygen contents can give very different values."], "substrate": {"formula": "Sc3InN", "space_group": "Pm-3m", "lattice_lengths_A": [4.453, 4.453, 4.453], "face": "(100)", "cells_in_the_ending": 1, "outer_planes_before_relaxing": "Sc₂N, ScIn at 2.2 Å", "bare_work_function_eV": 3.38}, "film": {"formula": "ZrN", "space_group": "Fm-3m", "lattice_lengths_A": [4.58, 4.58, 4.58], "face": "(100)", "cells_in_the_ending": 1, "outer_planes_before_relaxing": "ZrN, ZrN at 2.3 Å", "bare_work_function_eV": 2.07}, "fit": "2 cells of ZrN(100) on 1 of Sc₃InN(100), with [010] along [010], in 19.8 Å² and 39 atoms; the film is strained by −2.8% and −2.8% in the plane and +1.0% along its normal", "values": {"work_of_separation_J_per_m2": 3.68, "shortest_distance_across_A": 2.25, "contact_potential_eV": -1.31}, "standard_errors": {}, "definitions": {"work_of_separation_J_per_m2": "The energy to part the interface into two relaxed slabs, with the film still strained.", "shortest_distance_across_A": "The shortest distance between an atom of the substrate and one of the film.", "contact_potential_eV": "The film's work function less the substrate's, on the bare faces that join."}, "search": ["the learned potential PET-MAD, with D3's dispersion, relaxed 32 placings of 2 pairs of endings, and has a work of separation of 3.68 J/m² for this one", "Sc₃InN ends, before relaxing and in one cell of its face, in Sc₂N, ScIn at 2.2 Å", "ZrN ends, before relaxing and in one cell of its face, in ZrN, ZrN at 2.3 Å"], "other_endings": ["in the same DFT with Sc₃InN ending in ScIn, Sc₂N at 2.2 Å, which ranks 1.37 J/m² behind: contact potential −1.54 eV and work of separation 2.31 J/m²"], "bonding": "shortest distance across 2.25 Å (Zr–N, the film's atom first); contacts within 1.17 times their covalent radii and 0.7 Å of both atoms' shortest: Zr–N 5.0 per nm² at 2.25 Å, N–Sc 10.1 per nm² at 2.35 Å", "structure": {"cell_A": [[4.453, 0.0, 0.0], [0.0, 4.453, 0.0], [0.0, 0.0, 38.4]], "symbols": "Sc In Sc Sc N Sc In Sc Sc N Sc In Sc Sc N Zr N Zr N Zr N Zr N Zr N Zr N Zr N Zr N Zr N Zr N Zr N Zr N", "substrate_atoms": 15, "positions_from_the_learned_potential_A": [[2.23, 2.23, 6.69], [4.45, 4.45, 6.78], [0.0, 2.22, 8.86], [2.23, 4.45, 8.86], [2.23, 2.22, 8.88], [2.23, 2.23, 11.09], [0.0, 4.45, 11.12], [0.0, 2.23, 13.31], [2.23, 0.0, 13.31], [2.23, 2.23, 13.31], [2.23, 2.23, 15.53], [4.45, 0.0, 15.52], [4.45, 2.23, 17.79], [2.22, 0.0, 17.79], [2.22, 2.23, 17.68], [4.45, 2.23, 31.48], [2.22, 2.23, 31.71], [4.45, 0.0, 29.27], [4.45, 2.23, 29.3], [4.45, 2.23, 26.97], [2.22, 2.23, 26.97], [4.45, 0.0, 24.66], [4.45, 2.23, 24.66], [4.45, 2.23, 22.34], [4.45, 0.0, 22.37], [4.45, 0.0, 20.11], [4.45, 2.23, 20.01], [2.22, 0.0, 31.48], [4.45, 0.0, 31.71], [2.22, 2.23, 29.27], [2.22, 0.0, 29.3], [2.22, 0.0, 26.97], [4.45, 0.0, 26.97], [2.22, 2.23, 24.66], [2.22, 0.0, 24.66], [2.22, 0.0, 22.33], [2.22, 2.23, 22.35], [2.22, 2.23, 19.96], [2.22, 0.0, 20.01]], "relaxed_positions_A": [[2.23, 2.23, 6.69], [4.45, 4.45, 6.78], [0.0, 2.22, 8.86], [2.23, 4.45, 8.86], [2.23, 2.22, 8.88], [2.23, 2.23, 11.09], [0.0, 4.45, 11.12], [0.0, 2.23, 13.31], [2.23, 0.0, 13.31], [2.23, 2.23, 13.31], [2.23, 2.23, 15.53], [4.45, 0.0, 15.5], [4.45, 2.23, 17.79], [2.23, 0.0, 17.79], [2.23, 2.23, 17.71], [4.45, 2.23, 31.59], [2.22, 2.23, 31.82], [4.45, -0.0, 29.38], [4.45, 2.23, 29.42], [4.45, 2.23, 27.09], [2.22, 2.23, 27.09], [4.45, 0.0, 24.77], [4.45, 2.23, 24.77], [4.45, 2.23, 22.44], [4.45, 0.0, 22.41], [4.45, 0.0, 20.13], [4.45, 2.23, 20.14], [2.22, 0.0, 31.59], [4.45, 0.0, 31.82], [2.22, 2.23, 29.38], [2.22, -0.0, 29.42], [2.22, 0.0, 27.09], [4.45, 0.0, 27.09], [2.22, 2.23, 24.77], [2.22, 0.0, 24.77], [2.22, 0.0, 22.44], [2.22, 2.23, 22.39], [2.22, 2.23, 19.97], [2.22, 0.0, 20.14]], "largest_force_eV_per_A": 0.025}, "run_times": ["structure search with the learned potential PET-MAD and D3 (39 atoms): 93 s on 16 vCPUs (AMD EPYC).", "r²SCAN+rVV10 relaxation of a slab in our DFT code, 5 runs (15 to 39 atoms): 23 to 79 s each on 16 vCPUs (AMD EPYC, Intel Xeon).", "r²SCAN+rVV10 single point of a slab in our DFT code, 5 runs (15 to 39 atoms): 14 to 62 s each on 16 vCPUs (AMD EPYC, Intel Xeon)."]}